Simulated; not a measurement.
{"formula": "CaSO4·2H2O", "space_group": "C2/c", "property": "relaxed structure and formation energy", "method": {"name": "r²SCAN+rVV10", "program": "dft", "known_error": "On layered crystals in our tests, it missed measured formation enthalpies by 0.08 eV per atom and volumes by 1.9% on average. Its competing phases and elements may have used any of our builds. Put on one zero, their energies agreed within 0.13 meV per atom in nine of ten, but about one magnetic run in fifty ended in another state."}, "notes": ["The hull is built from a list of measured and predicted phases of these elements, in the same method. Most of those were relaxed by a learned potential and then loosely by DFT, which in a few left the potential's cell as it was.", "The formation energy leaves out zero-point energy, which matters with so much hydrogen.", "A label such as H1 counts that element's sites, in the structure's order.", "The formation energy is relative to fcc Ca, H₂ molecules, orthorhombic S₈ and O₂ molecules.", "The gap in r²SCAN+rVV10 is typically 20 to 30% too narrow, by our tests."], "values": {"formation_energy_eV_per_atom": -1.737, "energy_above_hull_meV_per_atom": 19, "cohesive_energy_eV_per_atom": 4.38, "band_gap_eV": 6.26, "gap_is_direct": true, "least_direct_gap_eV": 6.26, "density_g_per_cm3": 2.39, "volume_Å3_per_atom": 9.97, "magnetic_order": "none", "dimensions_of_bonding": 2, "is_polar": false, "nearest_neighbours_Å": {"H–O": 0.97, "S–O": 1.48, "Ca–O": 2.32}, "neighbours": {"Ca": "8 O at 2.32 to 2.64 Å", "H1 and H2": "1 O at 0.97 Å, facing 1 O at 1.84 to 1.97 Å (O–H···O 159 to 173°)", "S": "4 O at 1.48 Å", "O1": "1 S at 1.48 Å and 2 Ca at 2.35 and 2.43 Å", "O2": "1 S at 1.48 Å and 1 Ca at 2.64 Å", "O3": "2 H at 0.97 Å (110° apart) and 1 Ca at 2.32 Å"}, "shortest_distances_of_other_pairs_Å": {"Ca–Ca": 3.9}, "lowest_mixture_of_other_formulas": [{"formula": "H2O", "space_group": "R-3", "share_of_atoms": 0.5, "formation_energy_eV_per_atom": -1.067, "structure_is_from": "the Materials Project"}, {"formula": "CaSO4", "space_group": "Cmcm", "share_of_atoms": 0.5, "formation_energy_eV_per_atom": -2.445, "structure_is_from": "the Materials Project"}], "energy_above_that_mixture_meV_per_atom": 19}, "measured": ["Measured: density 2.32 g/cm³ (selenite (gypsum)).", "Measured: density 2.31 g/cm³ (gypsum, from specific gravity).", "Measured: density 2.36 g/cm³ (gypsum, specific gravity of pigment).", "Measured: formation enthalpy -2023.4 kJ/mol for CaSO4(H2O)2, or -1.7476 eV/atom (gypsum, 298 K).", "Measured: formation enthalpy -2021.1 kJ/mol for CaSO4(H2O)2 (gypsum, 298 K).", "Measured: volume 10.18 Å³/atom (4 K, diffraction).", "Measured: volume 10.32 Å³/atom (320 K, diffraction).", "Measured: volume 10.33 Å³/atom (diffraction)."], "structure": {"cell": {"a": 5.602, "b": 15.268, "c": 6.236, "beta": 116.23}, "sites": [["Ca", "4e", 0, 0.174, 0.25], ["H", "8f", -0.0216, 0.4248, 0.0391], ["H", "8f", 0.2455, 0.4975, 0.5171], ["S", "4e", 0, 0.8303, 0.25], ["O", "8f", 0.1502, 0.2259, 0.6576], ["O", "8f", 0.1842, 0.1157, 0.9531], ["O", "8f", 0.2112, 0.4352, 0.521]], "relaxed_in": "r²SCAN+rVV10", "before_relaxation": {"source": "a calculated one from the Materials Project", "space_group": "C2/c", "cell": {"a": 5.684, "b": 15.563, "c": 6.387, "beta": 113.97}, "sites": [["Ca", "4e", 0, 0.1761, 0.25], ["H", "8f", 0.0012, 0.4094, 0.0139], ["H", "8f", 0.204, 0.4845, 0.5093], ["S", "4e", 0, 0.8297, 0.25], ["O", "8f", 0.1521, 0.2257, 0.6592], ["O", "8f", 0.1731, 0.1166, 0.9458], ["O", "8f", 0.1834, 0.4248, 0.5466]]}}, "notes_on_the_results": {"notes": ["DFT reaches this structure both by itself and after a learned potential has taken the relaxation's first steps. No distortion of lower symmetry was looked for, except any that an order of spins or orbitals brings, so the crystal may be unstable against one.", "Through its 8 O, Ca shares edges with 2 Ca and 2 S, and corners with 2 S. Through its 4 O, S shares edges with 2 Ca, and corners with 2 Ca.", "The strongest bonds, judged by their lengths, form layers, and the shortest contact between those is H–O at 1.84 Å. Between atoms other than H it is O–O at 2.81 Å.", "Another structure of this formula, a measured one (COD 2300258) in space group C2/c too but with its atoms arranged differently, lies 17 meV per atom below the crystal. That structure has a formation energy of −1.754 eV per atom and 10.0 Å³ per atom, and is listed with 24 atoms in its primitive cell. On its own mesh of k-points, that structure's gap is 6.6 eV in r²SCAN+rVV10.", "No moments survive from a start with parallel spins.", "The band gap is direct, at Γ."]}, "run_times": {"relaxation_and_ground_state": ["The learned potential PET-MAD, first guess at the structure, which DFT may not use (24 atoms): 20 s on 4 vCPUs (AMD EPYC).", "r²SCAN+rVV10 single point, 2 runs (24 atoms, 40 k-points, spin-polarised): 7 to 9 s each on 16 vCPUs (AMD EPYC).", "r²SCAN+rVV10 relaxation, 4 runs (24 atoms): from 10 s (40 k-points, 6 steps) to 20 s (40 k-points, 15 steps) on 16 vCPUs, summing to 67 s.", "r²SCAN+rVV10 single point with band energies (24 atoms, 40 k-points, bands at 96 k-points): 11 s on 16 vCPUs (AMD EPYC).", "r²SCAN+rVV10 single point with band energies (24 atoms, 40 k-points, bands at 5 k-points): 12 s on 4 vCPUs (AMD EPYC).", "Together these used 27 vCPU-minutes."]}}